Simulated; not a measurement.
{"formula": "CaIrPN", "space_group": "P4/nmm", "property": "Mössbauer parameters", "of": {"nucleus": "193Ir"}, "method": {"name": "r²SCAN", "program": "dft", "known_error": "These runs use's own PAW data, which differ from the ground state's."}, "notes": ["Spin–orbit coupling is left out, which can move the gradients at and beside Ir. In our tests it moved some heavy elements' by next to nothing, and Bi's in Bi₂Se₃ by over half."], "values": {"sites": {"Ir": {"isomer_shift_mm_per_s": -0.47, "quadrupole_splitting_mm_per_s": 0.68, "Vzz_1e21_V_per_m2": 4.43, "asymmetry": 0, "Vzz_axis": "along c"}}}, "structure": {"origin_choice": 2, "cell": {"a": 3.878, "c": 8.049}, "sites": [["Ca", "2c", 0.25, 0.25, 0.3486], ["Ir", "2a", 0.75, 0.25, 0], ["P", "2c", 0.25, 0.25, 0.8375], ["N", "2c", 0.25, 0.25, 0.6374]], "relaxed_in": "r²SCAN", "starting_structure": "a guess, made by putting other elements into another crystal's structure, and relaxing or resizing it with learned potentials"}, "ground_state": {"method": "r²SCAN", "program": "dft", "energy_above_hull_meV_per_atom": 0, "magnetic_order": "none"}, "notes_on_the_results": {"notes": ["The parameters are for atoms at rest. Velocities are for the γ ray of 73 keV. The splitting has the sign of eQVzz, for the ground level's tabulated quadrupole moment Q of +751 mb (Stone, IAEA, INDC(NDS)-0833, 2021).", "By Löwdin's projections in the DFT code, Ir's d orbitals hold 8.12 electrons, and dxy + dx²−y² − (dxz + dyz)/2 − dz² is −0.18, with z along the axis of Vzz. These counts move charge from anions to cations, so they compare only between sites with like neighbours, and to about 0.03 electron. A positive imbalance makes Vzz more positive, but uneven p orbitals, which aren't counted, often outweigh it.", "The isomer shift is against Ir metal, from the density at the nucleus by a straight line that is fitted to the measured shifts of 7 sites. So few sites make the known error itself unsure, and five of them are complex ions, which we calculated in salts of our own choice."]}, "run_times": {"this_property": ["r²SCAN single point with electric field gradients (8 atoms, 3,150 k-points): 92 s on 4 vCPUs (Intel Xeon).", "r²SCAN single point with electric field gradients on a coarser k-mesh as a check (8 atoms, 1,536 k-points): 16 s on 4 vCPUs (Intel Xeon).", "r²SCAN single point (8 atoms, 726 k-points): 18 s on 4 vCPUs (AMD EPYC).", "Together these used 8.4 vCPU-minutes."]}}